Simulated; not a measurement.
{"formula": "LaAs2P", "space_group": "Pm", "property": "Seebeck coefficient against doping and temperature", "of": {"carriers": "electrons"}, "method": {"name": "Boltzmann equation at a constant relaxation time, on r²SCAN's bands with spin–orbit coupling", "program": "The DFT code and BoltzTraP2 26.3.1", "known_error": "In our tests on six undoped semimetals at 300 K, it had the wrong sign in four, and missed the measured coefficients by 9 to 177 μV/K. In later tests with the DFT code on ScAs and WSi₂, whose bands overlap by over 1 eV, it had the right signs, and missed their small coefficients by up to 7 μV/K. In our tests on 18 doped crystals with gaps under 1 eV in r²SCAN, it missed 76 measured coefficients by 24 μV/K in the median, and nine in ten by under 100."}, "notes": ["BoltzTraP2 interpolated the bands from 646 k-points that symmetry leaves distinct, and misses further points near the edges by about 3 meV.", "Each mass is that of one parabolic band with as many electrons and the same conductivity or Seebeck coefficient. Those are of the electrons alone, and count the undoped crystal's own among them.", "The values without an axis are for grains of all orientations side by side. In so low a symmetry the axes are the conductivity's principal ones, which are found anew at each doping and temperature.", "While one sign of carrier conducts, the coefficient depends on how the relaxation time changes with energy, and not on its length. The second set of values has scattering in proportion to the density of states, which in doped crystals missed measurements by more, nearly always falling short, and sometimes had the wrong sign. Among undoped semimetals it had the measured sign in CoSi, NbP, NbAs, TaAs and ScAs, but on r²SCAN's bands not in Fe₂VAl.", "Doping only moves the Fermi level in the static crystal's bands, which is crude at 10²¹ per cm³. Phonon drag and polarons are left out, and whether the crystal can be so doped or so heated isn't calculated."], "caution": "Some of these results are doubtful; see the notes after them.", "structure": {"cell": {"a": 4.241, "b": 4.035, "c": 5.927, "beta": 110.02}, "sites": [["La", "1a", 0, 0, 0], ["As", "1a", 0.2852, 0, 0.5716], ["As", "1b", 0.6301, 0.5, 0.5284], ["P", "1b", 0.5515, 0.5, 0.1267]], "relaxed_in": "r²SCAN", "starting_structure": "a calculated one from the Alexandria database"}, "values": {"net_doping_per_cm3": [1e+18, 1e+19, 1e+20, 1e+21], "seebeck_coefficient_microvolt_per_K": {"300 K": [-23, -84, -47, null], "600 K": [-32, -48, -85, null], "900 K": [-36, -42, -83, null]}, "seebeck_coefficient_with_scattering_by_density_of_states_microvolt_per_K": {"300 K": [-30, -30, -20, null], "600 K": [-57, -56, -37, null], "900 K": [-61, -60, -46, null]}, "seebeck_coefficient_by_axis_microvolt_per_K": {"best conducting": {"300 K": [-6, -73, -53, null], "600 K": [-28, -45, -94, null], "900 K": [-46, -53, -97, null]}, "second": {"300 K": [-80, -111, -36, null], "600 K": [-67, -75, -69, null], "900 K": [-48, -51, -69, null]}, "third": {"300 K": [160, 31, -67, null], "600 K": [136, 105, -87, null], "900 K": [113, 102, -14, null]}}, "conductivity_over_relaxation_time_1e18_per_ohm_m_s": {"300 K": [2.7, 3.5, 16, null], "600 K": [7.8, 8.2, 16, null], "900 K": [15, 15, 19, null]}, "conductivity_over_relaxation_time_by_axis_1e18_per_ohm_m_s": {"best conducting": {"300 K": [5.0, 6.1, 28, null], "600 K": [14, 14, 28, null], "900 K": [26, 27, 35, null]}, "second": {"300 K": [2.9, 4.2, 19, null], "600 K": [8.6, 9.1, 18, null], "900 K": [15, 15, 19, null]}, "third": {"300 K": [0.44, 0.36, 2.1, null], "600 K": [1.4, 1.4, 2.2, null], "900 K": [3.0, 3.0, 3.1, null]}}, "undoped_seebeck_coefficient_microvolt_per_K": {"300 K": -13, "600 K": -30, "900 K": -35}, "undoped_seebeck_coefficient_with_scattering_by_density_of_states_microvolt_per_K": {"300 K": -30, "600 K": -57, "900 K": -62}, "undoped_seebeck_coefficient_by_axis_microvolt_per_K": {"best conducting": {"300 K": 4, "600 K": -26, "900 K": -45}, "second": {"300 K": -72, "600 K": -66, "900 K": -47}, "third": {"300 K": 170, "600 K": 140, "900 K": 114}}, "undoped_conductivity_over_relaxation_time_1e18_per_ohm_m_s": {"300 K": 2.7, "600 K": 7.8, "900 K": 15}, "undoped_conductivity_over_relaxation_time_by_axis_1e18_per_ohm_m_s": {"best conducting": {"300 K": 4.9, "600 K": 13, "900 K": 26}, "second": {"300 K": 2.8, "600 K": 8.5, "900 K": 15}, "third": {"300 K": 0.46, "600 K": 1.4, "900 K": 3.0}}, "undoped_carriers_of_each_sign_per_cm3": {"300 K": 6.2e+18, "600 K": 3.1e+19, "900 K": 7.5e+19}, "fermi_level_above_the_conduction_band_bottom_eV": {"300 K": [0.04, 0.06, 0.21, null], "600 K": [0.08, 0.09, 0.2, null], "900 K": [0.13, 0.14, 0.2, null]}, "conductivity_mass_in_electron_masses": {"300 K": [0.1, 0.11, 0.17, null], "600 K": [0.15, 0.15, 0.18, null], "900 K": [0.19, 0.19, 0.21, null]}, "seebeck_mass_in_electron_masses": {"300 K": [0.26, 0.29, 0.34, null], "600 K": [0.33, 0.34, 0.37, null], "900 K": [0.38, 0.38, 0.4, null]}, "highest_power_factor_over_relaxation_time_1e10_W_per_m_K2_s": {"300 K": 4.9, "600 K": 14, "900 K": 30}, "doping_at_that_power_factor_per_cm3": {"300 K": 4e+19, "600 K": 7e+20, "900 K": 7e+20}, "seebeck_coefficient_at_that_power_factor_microvolt_per_K": {"300 K": -81, "600 K": -47, "900 K": -67}, "overlap_of_these_bands_eV": 0.04}, "ground_state": {"method": "r²SCAN", "program": "dft", "energy_above_hull_meV_per_atom": 43, "magnetic_order": "none"}, "notes_on_the_results": {"notes": ["The undoped crystal's own electrons and holes change the coefficient by 10 μV/K or more up to 10¹⁹ per cm³ at 300 K, up to 10²⁰ at 600 K and up to 10²⁰ at 900 K, and the second set's often at heavier doping and lower temperature too. Those values hang on the overlap, and on giving electrons and holes the same relaxation time. r²SCAN can close a real gap. HSE06 gives these bands no gap.", "The bands have an overlap of 0.04 eV, against a gap or overlap of under 0.05 eV without spin–orbit coupling. A narrow gap or an overlap can change much with the method, and these results with it. r²SCAN puts empty f bands too low and filled ones too high, so these results would be unreliable if the narrow f bands of La lay near a band edge, which this calculation doesn't tell.", "Within 0.3 eV of their bottom, the conduction bands have minima at a point near k = (0.5, 0.04, −0.5) (2 valleys, in one spin–orbit branch). Here k is in the reciprocal axes of the conventional cell. Valleys with a barrier of under 15 meV between them count as one. Where the coupling parts the spins, a valley that is named for a point may lie beside it.", "If the real crystal has a gap, even HSE06 may leave it too narrow or closed, since the structure was relaxed without one, which can move the bonds that set it.", "The undoped values hang on the overlap, and the coefficient above all on the assumption that electrons and holes have the same relaxation time.", "A null Seebeck coefficient at one doping is where the Fermi level would lie over 0.5 eV beyond the overlap, which wasn't calculated.", "The highest power factor is sought among the dopings of 10¹⁷ to 10²¹ per cm³ that give the coefficient the carriers' own sign, and leave the Fermi level within 0.5 eV of the overlap. At 600 and 900 K it is still rising at one of those limits. At 300, 600 and 900 K its coefficient is under 100 μV/K in size, so the carriers' own conduction of heat would leave a poor thermoelectric.", "The remaining notes are on the crystal's structure and ground state.", "The ground state's bands, in r²SCAN, touch or overlap only slightly, and that functional can close a real gap."]}, "run_times": {"this_property": ["r²SCAN+SOC single point with band energies, 3 runs (4 atoms, 180 k-points): from 12 s (bands at 261 k-points) to 16 s (bands at 298 k-points) on 16 vCPUs, summing to 42 s.", "BoltzTraP2, band interpolation and Boltzmann transport (4 atoms, 8 bands, 646 irreducible k-points): 11 s on 4 vCPUs (Intel Xeon).", "BoltzTraP2, band interpolation and search for valleys (4 atoms, 8 bands, 646 irreducible k-points): 8 s on 4 vCPUs (Intel Xeon).", "Together these used 12 vCPU-minutes."]}}